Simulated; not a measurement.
{"formula": "Ag2SnTe3", "space_group": "Cmc2_1", "property": "phonon spectrum", "method": {"name": "harmonic phonons by finite displacements in r²SCAN+rVV10", "program": "The DFT code for the forces and phonopy 4.13 for the dynamical matrices, with our own scripts for the force constants, their interpolation and the sums", "known_error": "In our tests of r²SCAN on insulators without moments, the highest optical frequency at Γ, without any longitudinal shift, was typically 1.3% from the measured one (91 crystals) and the entropy at 298 K 1.2% (62), with nine in ten within about 6 and 4%, but one soft polar mode was 30% too low. Those tests had phonopy's usual interpolation, and not this one, which hasn't been tested against measurement. It's least sure for the softest sound waves, which it can make too stiff or too soft, and so for the displacements, above all in layers, chains or molecules."}, "notes": ["The force constants are from frozen waves at 6 distinct wavevectors, on a superlattice that is at least 14 Å across. The softest waves were calculated again with more k-points.", "The band gap in r²SCAN+rVV10 is too small for Born charges, so the LO–TO splitting is left out near Γ, and the top of each band of modes may be too low. So may the highest frequency, and any gap between the bands may be too wide or not be real.", "The sums over the modes are given whether or not the crystal survives to each temperature, and leave out anharmonicity and thermal expansion.", "An instability between the calculated wavevectors could be missed, as could a weak one to a uniform strain.", "The Debye temperature is that of a Debye spectrum with the same mean frequency, and can lie far from the usual one, which rests on the sound waves.", "Wavevectors q are in the reciprocal axes of the conventional cell.", "The values leave out spin–orbit coupling.", "The remaining notes are on the crystal's structure and ground state.", "The ground state's two gaps alone don't show whether spin–orbit coupling has inverted the bands.", "r²SCAN+rVV10 puts Cu's and Ag's filled d levels too high, so such a compound's gap is typically 0.6 to 1.1 eV too narrow, and can close.", "With spin–orbit coupling a gap in r²SCAN+rVV10 is usually too narrow, unless the bands are inverted, so it needn't be nearer the real one than the gap without."], "caution": "Some of these results are doubtful; see the notes after them.", "values": {"has_imaginary_modes": false, "highest_frequency_cm-1": 203, "optical_frequencies_at_gamma_cm-1": [18, 22, 29, 29, 42, 42, 42, 45, 52, 54, 91, 92, 94, 96, 98, 112, 113, 124, 126, 127, 128, 132, 133, 137, 139, 139, 140, 158, 163, 177, 180, 196, 196], "frequencies_at_zone_boundary_cm-1": {"q = (0, 0, 1/2)": [16, 16, 20, 20, 20, 20, 36, 36, 45, 45, 46, 46, 70, 70, 95, 95, 99, 99, 115, 115, 127, 127, 132, 132, 133, 133, 137, 137, 137, 137, 163, 163, 181, 181, 197, 197], "q = (1/2, 1/2, 0)": [18, 21, 25, 26, 27, 30, 34, 36, 39, 41, 53, 53, 64, 65, 87, 96, 99, 101, 114, 119, 125, 126, 127, 130, 131, 132, 136, 136, 141, 142, 158, 163, 181, 182, 197, 201], "q = (1, 0, 0)": [20, 24, 25, 29, 29, 30, 31, 32, 34, 47, 51, 53, 63, 68, 85, 93, 102, 102, 113, 120, 123, 124, 128, 131, 131, 134, 136, 138, 139, 141, 158, 161, 180, 181, 197, 203], "q = (1/2, 1/2, 1/2)": [21, 21, 24, 24, 31, 31, 39, 39, 40, 40, 43, 43, 81, 81, 86, 86, 97, 97, 119, 119, 127, 127, 131, 131, 132, 132, 136, 136, 138, 138, 161, 161, 182, 182, 199, 199], "q = (1, 0, 1/2)": [23, 23, 24, 24, 32, 32, 38, 38, 38, 38, 43, 43, 82, 82, 84, 84, 97, 97, 119, 119, 127, 127, 132, 132, 132, 132, 134, 134, 139, 139, 160, 160, 181, 181, 200, 200]}, "dispersion_cm-1": {"(ζ, 0, 0)": {"ζ = 0": [0, 0, 0, 18, 22, 29, 29, 42, 42, 42, 45, 52, 54, 91, 92, 94, 96, 97, 112, 113, 124, 126, 127, 128, 132, 133, 137, 139, 139, 140, 157, 163, 177, 180, 196, 196], "ζ = 1/2*": [16, 18, 27, 28, 29, 30, 33, 35, 35, 42, 44, 52, 52, 83, 87, 95, 100, 101, 112, 116, 125, 125, 128, 128, 132, 134, 137, 139, 140, 140, 158, 162, 179, 181, 197, 200], "ζ = 1": [20, 24, 25, 29, 29, 30, 31, 32, 34, 47, 51, 53, 63, 68, 85, 93, 102, 102, 113, 120, 123, 124, 128, 131, 131, 134, 136, 138, 139, 141, 158, 161, 180, 181, 197, 203]}, "(0, ζ, 0)": {"ζ = 0": [0, 0, 0, 18, 22, 29, 29, 42, 42, 42, 45, 52, 54, 91, 92, 94, 96, 97, 112, 113, 124, 126, 127, 128, 132, 133, 137, 139, 139, 140, 157, 163, 177, 180, 196, 196], "ζ = 1/2*": [21, 22, 23, 24, 29, 30, 31, 35, 37, 43, 52, 53, 59, 79, 79, 97, 100, 102, 112, 120, 125, 127, 127, 129, 130, 132, 136, 136, 141, 141, 158, 162, 181, 182, 197, 201], "ζ = 1": [20, 24, 25, 29, 29, 30, 31, 32, 34, 47, 51, 53, 63, 68, 85, 93, 102, 102, 113, 120, 123, 124, 128, 131, 131, 134, 136, 138, 139, 141, 158, 161, 180, 181, 197, 203]}, "(0, 0, ζ)": {"ζ = 0": [0, 0, 0, 18, 22, 29, 29, 42, 42, 42, 45, 52, 54, 91, 92, 94, 96, 97, 112, 113, 124, 126, 127, 128, 132, 133, 137, 139, 139, 140, 157, 163, 177, 180, 196, 196], "ζ = 1/4*": [13, 13, 19, 23, 23, 24, 36, 42, 42, 42, 45, 46, 50, 90, 93, 94, 97, 98, 114, 114, 127, 127, 127, 128, 133, 135, 137, 138, 138, 139, 159, 164, 179, 181, 197, 197], "ζ = 1/2": [16, 16, 20, 20, 20, 20, 36, 36, 45, 45, 46, 46, 70, 70, 95, 95, 99, 99, 115, 115, 127, 127, 132, 132, 133, 133, 137, 137, 137, 137, 163, 163, 181, 181, 197, 197]}}, "density_of_states": {"bin_width_cm-1": 20, "percent_of_modes": [2, 22, 10, 3, 11, 6, 26, 4, 4, 9, 1]}, "mean_frequency_cm-1": 99, "mean_frequency_by_element_cm-1": {"Ag": 78, "Sn": 125, "Te": 104}, "debye_temperature_of_the_mean_frequency_K": 190, "widest_gap_cm-1": 15, "branch_groups": [{"branches": 18, "range_cm-1": [0, 102], "kinetic_energy_percent": {"Ag": 45, "Te": 40, "Sn": 14}}, {"branches": 12, "range_cm-1": [111, 142], "kinetic_energy_percent": {"Te": 67, "Ag": 32}}, {"branches": 2, "range_cm-1": [157, 164], "kinetic_energy_percent": {"Te": 50, "Sn": 49}}, {"branches": 2, "range_cm-1": [177, 182], "kinetic_energy_percent": {"Sn": 55, "Te": 45}}, {"branches": 2, "range_cm-1": [196, 203], "kinetic_energy_percent": {"Sn": 58, "Te": 42}}], "zero_point_energy_meV_per_atom": 18.4, "vibrational_free_energy_meV_per_atom": {"50 K": 16, "100 K": 6, "200 K": -27, "298 K": -73, "600 K": -256, "1000 K": -560}, "vibrational_entropy_J_per_K_mol_atoms": {"50 K": 12.0, "100 K": 24.0, "200 K": 39.5, "298 K": 49.1, "600 K": 66.3, "1000 K": 79.0}, "isochoric_heat_capacity_J_per_K_mol_atoms": {"50 K": 13.8, "100 K": 20.5, "200 K": 23.6, "298 K": 24.3, "600 K": 24.8, "1000 K": 24.9}, "isochoric_specific_heat_at_298_K_J_per_g_K": 0.204, "mean_on_site_force_constant_N_per_m": {"Ag": 51, "Sn": 139, "Te": 102}, "rms_displacement_along_one_axis_at_298_K_Å": {"Ag": 0.204, "Sn": 0.132, "Te": 0.154}, "rms_displacement_along_one_axis_at_0_K_Å": {"Ag": 0.056, "Sn": 0.043, "Te": 0.045}, "rms_displacement_by_axis_at_298_K_Å": {"Ag": {"a": 0.198, "b": 0.21, "c": 0.204}, "Sn": {"a": 0.134, "b": 0.133, "c": 0.128}, "Te": {"a": 0.153, "b": 0.154, "c": 0.153}}}, "structure": {"cell": {"a": 13.549, "b": 7.816, "c": 7.472}, "sites": [["Ag", "8b", 0.1654, 0.1611, 0], ["Sn", "4a", 0, 0.3297, 0.4764], ["Te", "4a", 0, 0.3265, 0.8597], ["Te", "8b", 0.1693, 0.17, 0.369]], "relaxed_in": "r²SCAN+rVV10", "starting_structure": "a calculated one from the Open Quantum Materials Database"}, "ground_state": {"method": "r²SCAN+rVV10", "program": "dft", "energy_above_hull_meV_per_atom": 48, "magnetic_order": "none"}, "notes_on_the_results": {"notes": ["For the interpolation, each force constant is shared among its pair's periodic images, with weights that fall as the seventh power of their distance, and the shares are then adjusted to meet Born and Huang's conditions of rotational invariance and zero stress. That leaves the modes at the superlattice's own wavevectors as they were calculated.", "With so small a gap the electrons are smeared by 0.15 eV, as a metal's are, which can put some of them across it.", "The zone's boundary is listed only where a wave doubles the cell. The softest mode there has 55% of its kinetic energy on Ag and 44% on Te. Ag moves furthest.", "The dispersion's lines are in the reciprocal axes of the conventional cell, and run from Γ up to the wave that doubles the primitive cell. A point with * is interpolated, which is least sure for the lowest branches, and can make a real mode imaginary, or an imaginary one real. Without the LO–TO splitting, its longitudinal modes may be too low at ζ = 0, and any interpolated point is less sure.", "The remaining notes are on the crystal's structure and ground state.", "Another structure of this formula, one built by analogy in space group Cc, lies 9 meV per atom below the crystal."]}, "run_times": {"this_property": ["r²SCAN+rVV10 single point, 118 runs: from 26 s (12 atoms, 6×6×6 k-mesh) to 4.8 min (24 atoms, 240 k-points) on 16 vCPUs, summing to 3.5 h.", "phonopy, phonon spectrum and thermal properties from given force constants (12 atoms): 2 s on 4 vCPUs (AMD EPYC).", "phonopy, phonon spectrum and thermal properties from given force constants (12 atoms): 2 s on 1 vCPU (Intel Xeon).", "phonopy, phonon density of states from given force constants (12 atoms): 1 s on 1 vCPU (Intel Xeon).", "phonopy, phonon dispersion from given force constants (12 atoms): 1 s on 1 vCPU (Intel Xeon).", "Together these used 57 vCPU-hours."]}}